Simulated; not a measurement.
{"formula": "Li2CeP2", "space_group": "P-3m1", "property": "electronic permittivity and Born charges", "method": {"name": "HSE06 perturbation theory, with the ions held, on the structure from r²SCAN", "program": "dft", "known_error": "In our tests of HSE06 on 19 crystals without moments, the electronic permittivity was typically 2% from the measured one, and at worst 35% too low."}, "notes": ["The indices and the reflectance, at normal incidence, hold well below the gap and above the vibrations, and the polarisability is by Clausius and Mossotti's relation. A single permittivity is a mean over directions, and the single index and the reflectance follow from the mean electronic permittivity. The principal indices are listed lowest first, and the birefringence is their spread.", "Tensors have x along a and y in the plane of a and b, and a Born tensor is that of the atom at its site's listed position, with a row for each direction of the field.", "The structure's stability wasn't tested in HSE06.", "The remaining notes are on the crystal's structure and ground state.", "r²SCAN leaves the 4f electron of trivalent Ce at the Fermi level, which can make an insulator a metal. A partly filled 4f shell has several states in r²SCAN, and a calculation can end in one that is up to 0.1 eV per atom above the lowest."], "caution": "Some of these results are doubtful; see the notes after them.", "structure": {"cell": {"a": 4.152, "c": 6.656}, "sites": [["Li", "2d", "1/3", "2/3", 0.3787], ["Ce", "1a", 0, 0, 0], ["P", "2d", "1/3", "2/3", 0.7687]], "relaxed_in": "r²SCAN", "starting_structure": "a calculated one from the Materials Project"}, "values": {"electronic_permittivity": 10.4, "refractive_index": 3.23, "principal_refractive_indices": [2.778, 3.432, 3.432], "birefringence": 0.654, "reflectance_below_the_gap": 0.278, "electronic_polarisability_Å3_per_formula_unit": 18.0, "electronic_permittivity_tensor": [[11.8, 0, 0], [0, 11.8, 0], [0, 0, 7.72]], "born_charges_e": [{"site": "Li", "mean": 1.02, "tensor": [[0.79, 0, 0], [0, 0.79, 0], [0, 0, 1.46]]}, {"site": "Ce", "mean": 4.63, "tensor": [[5.98, 0, 0], [0, 5.98, 0], [0, 0, 1.94]]}, {"site": "P", "mean": -3.33, "tensor": [[-3.78, 0, 0], [0, -3.78, 0], [0, 0, -2.43]]}]}, "ground_state": {"method": "r²SCAN", "program": "dft", "energy_above_hull_meV_per_atom": 10, "magnetic_order": "none"}, "notes_on_the_results": {"notes": ["Where the gap without exact exchange is narrow or closed, as it is here, HSE06's electronic permittivity can be far off.", "The remaining notes are on the crystal's structure and ground state.", "At its size, the gap in r²SCAN is typically 20 to 40% too narrow, by our tests, and can be under half the real one.", "Its Ce comes out tetravalent, with no moment, which is doubtful in a compound without N, O, F or Cl: in our tests Ce was trivalent in all 30 such compounds that had a gap and a measured structure, though most of their formulas ask for that. So the real crystal, if it exists, may have moments on Ce, and then a narrower gap or none, whatever the method's usual error."]}, "run_times": {"this_property": ["HSE06 single point (5 atoms, 108 k-points): 17 s on 16 vCPUs (AMD EPYC).", "HSE06 DFPT permittivity and Born charges with their ground state (5 atoms, 108 k-points, 160-point k-mesh for the field's response in a reduced basis, 1,440-point k-mesh for the sum of the electric susceptibility, 18-point k-mesh for the exact exchange in that response): 14 min on 16 vCPUs (Intel Xeon).", "Together these used 3.8 vCPU-hours."]}}